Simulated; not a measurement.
{"formula": "CeN", "space_group": "Fm-3m", "property": "a calculation that gave no result", "of": "relaxed structure and ground state", "method": {"name": "r²SCAN-L", "program": "VASP 6.6.1", "in_general": "The crystal is relaxed with density functional theory in VASP, a plane-wave PAW code, using r²SCAN-L, a meta-GGA functional that takes the density's Laplacian in place of the orbitals' kinetic energy, with spin. DFT starts from a learned potential's guess (PET-MAD or PET-OMat) where that lies near the starting structure, and from the starting structure too where the guess goes far. A few collinear magnetic orders are tried wherever a moment survives, and the relaxation keeps the starting symmetry unless such an order lowers it. All this is at 0 K, for perfectly ordered crystals, without zero-point energy, spin–orbit coupling, a Hubbard U or long-range dispersion forces. VASP gives the energies, forces and stresses, and our own optimiser moves the atoms and the cell, with the stress corrected for the finite cutoff. With moments it converges badly in VASP at these settings. In our tests on 16 small magnets a tenth of its runs failed, and only four crystals had a result after four or more hours on 16 CPUs. Four elements that it doesn't take here converged in it to energies that seem too low by over 0.1 eV per atom, and a compound could do the same."}, "notes": ["Its times may leave out other runs that it had begun."], "structure": {"relaxed_in": null, "starting_structure": "a measured one from the Crystallography Open Database", "before_relaxation": {"space_group": "Fm-3m", "cell": {"a": 5.011}, "sites": [["Ce", "4a", 0, 0, 0], ["N", "4b", 0.5, 0.5, 0.5]]}}, "notes_on_the_results": {"notes": ["The electrons settled in another state when the bands were calculated."]}, "run_times": {"this_calculation": ["VASP, r²SCAN-L single point, 13 runs (light settings): from 23 s (2 atoms, 11×11×11 k-mesh) to 52 min (8 atoms, 432 k-points, spin-polarised) on 4 vCPUs, summing to 1.7 h.", "VASP, r²SCAN-L single point (8 atoms, 864 k-points, spin-polarised): 41 min on 16 vCPUs (AMD EPYC).", "The learned potential PET-OMat, finite-difference Hessian to precondition DFT's relaxation, 9 runs: from 7 s (2 atoms) to 15 s (4 atoms) on 4 vCPUs, summing to 1.7 min.", "VASP, r²SCAN-L relaxation (2 atoms, 12×12×12 k-mesh, spin-polarised, 4 steps): 8.4 min on 4 vCPUs (AMD EPYC).", "VASP, r²SCAN-L relaxation, 9 runs (spin-polarised): from 5.2 min (2 atoms, 15×15×15 k-mesh, 3 steps) to 53 min (8 atoms, 324 k-points, 4 steps) on 16 vCPUs, summing to 3.0 h.", "VASP, r²SCAN-L single point with band energies, 2 runs (8 atoms, 864 k-points, bands at 114 k-points, spin-polarised): 10 to 25 min each on 16 vCPUs (AMD EPYC).", "Together these used 75 vCPU-hours."]}}